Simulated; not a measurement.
{"formula": "Cu2In2Te3S", "space_group": "C2", "property": "self-trapping of a carrier as a small polaron", "of": {"carrier": "hole"}, "method": {"name": "r²SCAN+rVV10 supercell at one k-point, searched from several distortions in PBEsol, with the carrier's self-interaction avoided by taking its energy from an orbital of the distorted, neutral cell and its forces from a run with a twentieth of it", "program": "VASP 6.6.1, with our DFT code for the permittivities", "known_error": "In 34 cases in oxides and halides, of which only three were free holes, it agreed with measurement on whether a carrier traps itself."}, "notes": ["A starting distortion around a single atom was calculated for Cu, Te and S, and for no other element.", "Only a few of the crystal's bonds and sites were distorted, so a trap elsewhere isn't ruled out.", "The values leave out spin–orbit coupling.", "The remaining notes are on the crystal's structure and ground state.", "r²SCAN+rVV10 puts Cu's and Ag's filled d levels too high, so such a compound's gap is typically 0.6 to 1.1 eV too narrow, and can close.", "With spin–orbit coupling a gap in r²SCAN+rVV10 is usually too narrow, so it needn't be nearer the real one than the gap without."], "structure": {"cell": {"a": 13.473, "b": 6.014, "c": 6.04, "beta": 116.6}, "sites": [["Cu", "4c", 0.1131, 0, 0.8351], ["In", "4c", 0.1203, 0.4564, 0.3844], ["Te", "2a", 0, 0.759, 0], ["Te", "4c", 0.2492, 0.7257, 0.7884], ["S", "2b", 0, 0.2036, 0.5]], "relaxed_in": "r²SCAN+rVV10", "starting_structure": "a calculated one from the Open Quantum Materials Database"}, "values": {"trapping_energy_eV": 0.0}, "ground_state": {"method": "r²SCAN+rVV10", "program": "our DFT code", "energy_above_hull_meV_per_atom": 20, "magnetic_order": "none"}, "notes_on_the_results": {"notes": ["The supercell has 48 atoms, and its images lie 11.3 Å apart. In that cell, at one mean-value k-point, away from Γ, VASP relaxed seven starting distortions with PBEsol, in which none bound the hole, and then the likeliest of them with r²SCAN+rVV10. In r²SCAN+rVV10, at that k-point, the undistorted cell's highest filled orbital is 48% on Cu, 39% on Te and 8% on S, counting only what lies within spheres about the atoms.", "No self-trapped hole was found. From the likeliest starting structure it spread too far to count as localised in both functionals, even when the forces that it exerts on the atoms were artificially increased. So the trapping energy is given as 0. A large polaron, wider than the cell, isn't ruled out."]}, "run_times": {"this_property": ["Our DFT code, r²SCAN single point, 2 runs (8 atoms): 14 s (50 k-points) and 20 s (200 k-points) on 4 vCPUs.", "Our DFT code, r²SCAN single point with band energies, 2 runs (8 atoms, 96 k-points): 17 s (bands at 5 k-points) and 40 s (bands at 194 k-points) on 4 vCPUs.", "Our DFT code, r²SCAN DFPT permittivity and Born charges with their ground state (8 atoms, 48 k-points): 6.6 min on 4 vCPUs (AMD EPYC 9R45).", "Our DFT code, r²SCAN DFPT Γ-point phonons with their ground state (8 atoms, 48 k-points): 29 min on 4 vCPUs (AMD EPYC 9R45)."]}}